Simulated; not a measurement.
{"formula": "SrZnP", "space_group": "Pnma", "property": "band gap", "method": {"name": "HSE06, without phonons or spin–orbit coupling", "program": "dft", "known_error": "In our tests HSE06 closed several narrow gaps, of up to 0.3 eV, and an optical one of 0.75 eV. A zero can also be false where the real crystal has a lower symmetry."}, "structure": {"cell": {"a": 7.298, "b": 4.432, "c": 9.056}, "sites": [["Sr", "4c", 0.1364, 0.25, 0.149], ["Zn", "4c", 0.48, 0.25, 0.9044], ["P", "4c", 0.1611, 0.25, 0.8173]], "relaxed_in": "r²SCAN", "starting_structure": "a calculated one from the Alexandria database"}, "values": {"band_gap_eV": 0.0}, "ground_state": {"method": "r²SCAN", "program": "dft", "energy_above_hull_meV_per_atom": 124, "band_gap_eV": 0.0, "magnetic_order": "none"}, "run_times": {"this_property": ["HSE06 single point with band energies (12 atoms, 72 k-points, bands at 4 k-points): 23 s on 16 vCPUs (AMD EPYC)."]}}